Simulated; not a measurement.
{"material": "amorphous Hf₀.₇Be₀.₃O₁.₇ on 4H-SiC", "family": "amorphous insulators on GaN and silicon carbide", "design": {"channel": "4H-SiC", "host": "Hf", "guest": "Be", "share": 0.3, "nitrogen": 0}, "what": "one periodic stack of amorphous Hf₀.₇Be₀.₃O₁.₇ and 4H-SiC(0001), with two interfaces", "formula": "Be11Hf26C120H24O75Si120", "method": "Quenched from the melt with the learned potential PET-MAD, and partly relaxed in r²SCAN with the channel's inner planes held. The barriers use this stack's line-up, HSE06 edges for the channel, and dielectric-dependent PBE0 edges for the vibrating glass. The channel is two mirrored halves, whose backs are capped with hydrogen and face each other across a gap.", "check_against_measurements": {"summary": "Barriers for holes were compared with 18 photoemission values from three groups, mostly of simple oxides on GaN. A change of insulator within one group's values was 0.63 eV off, against 1.03 eV for predicting no change, but among the metal oxides alone it was hardly better than predicting no change. Barriers for electrons failed the same check (1.6 eV off, no better than no change), and oxynitrides, the interface's own dipole and the other properties are unchecked.", "properties": {"barrier for holes": {"bar": "missed, with an error in a change of 0.63 eV, where 0.5 was allowed and predicting no change gives 1.03", "least_change_taken_as_resolved": "0.65 eV"}}, "failed": {"barrier for electrons": "an error in a change of 1.63 eV, against a bar of 0.50 and 1.60 for predicting no change"}}, "known_limit": "Against 12 measured cases on GaN and SiC, ten of this method's conduction edges were within about 0.8 eV, as often high as low. MgO's was about 3 eV too low, and that of an oxide of Al and Ti 1.5 eV too high. So a change in the barrier for electrons between insulators was no better than predicting none.", "caveats": ["By our own rule, a cell is partly crystallised if its cations' strongest Bragg peak is over half a perfect crystal's. Glassy ones have 0.15 to 0.4 of it, and some lie between.", "The hybrid's gaps of these glasses can miss those of real films by about 2 eV either way. Silica's is 9.9 eV against a measured 8.9 (Afanas'ev and Stesmans, 2000), and MgO's barriers on GaN are 2.3 eV for holes and 0.1 for electrons, against a measured 1.2 and 2.8 (Supardan and colleagues, 2019)."], "against_photoemission": "This very pair wasn't compared. In the check's HfO₂ on 4H-SiC, the insulator's conduction edge over the channel's valence edge is 0.23 eV above one group's measured value, and the barrier for holes is 0.57 eV above one group's measured value. This design may miss by another amount.", "quench_ps": 13.8, "partly_crystallised": false, "strongest_bragg_peak_of_the_cations": 0.283, "barriers_ev": {"electrons": 1.338, "holes": 1.964}, "r2scan_gap_at_one_k_point_ev": 2.694, "largest_force_left_ev_angstrom": 0.171, "structure_from_learned_potential": {"lattice_angstrom": [[9.228, 5.328, 0.0], [-9.228, 5.328, 0.0], [0.0, 0.0, 43.582]], "sites_fractional": [["Si", 0.9953, 0.5059, 0.6302], ["Si", 0.1674, 0.8383, 0.6282], ["Si", 0.9967, 0.0029, 0.6279], ["Si", 0.1645, 0.3337, 0.6305], ["Si", 0.3287, 0.6644, 0.6299], ["Si", 0.3297, 0.1703, 0.6285], ["Si", 0.4979, 0.5039, 0.6305], ["Si", 0.6651, 0.8341, 0.6292], ["Si", 0.4974, 0.006, 0.6282], ["Si", 0.6685, 0.3379, 0.6274], ["Si", 0.8302, 0.6684, 0.6263], ["Si", 0.833, 0.1682, 0.6286], ["C", 0.1649, 0.6686, 0.6152], ["C", 0.3312, 0.0041, 0.6137], ["C", 0.1642, 0.1702, 0.6141], ["C", 0.3308, 0.4999, 0.6155], ["C", 0.496, 0.8344, 0.6162], ["C", 0.4992, 0.3373, 0.6156], ["C", 0.6625, 0.6671, 0.6138], ["C", 0.8299, 0.0009, 0.6139], ["C", 0.6664, 0.1694, 0.6138], ["C", 0.8331, 0.5031, 0.613], ["C", 0.9994, 0.836, 0.6145], ["C", 0.0004, 0.3389, 0.6162], ["Si", 0.1663, 0.6666, 0.5714], ["Si", 0.3329, 0.0007, 0.5707], ["Si", 0.1663, 0.1677, 0.571], ["Si", 0.3328, 0.4997, 0.5716], ["Si", 0.4991, 0.8332, 0.5717], ["Si", 0.4998, 0.3344, 0.5714], ["Si", 0.6653, 0.6663, 0.5708], ["Si", 0.8325, 1.0, 0.5709], ["Si", 0.6667, 0.167, 0.5708], ["Si", 0.8336, 0.5002, 0.5704], ["Si", 0.0002, 0.834, 0.5709], ["Si", 0.0005, 0.3347, 0.5718], ["C", 0.1667, 0.5, 0.5567], ["C", 0.3333, 0.8333, 0.5567], ["C", 0.1667, 1.0, 0.5567], ["C", 0.3333, 0.3333, 0.5567], ["C", 0.5, 0.6667, 0.5567], ["C", 0.5, 0.1667, 0.5567], ["C", 0.6667, 0.5, 0.5567], ["C", 0.8333, 0.8333, 0.5567], ["C", 0.6667, 1.0, 0.5567], ["C", 0.8333, 0.3333, 0.5567], ["C", 0.0, 0.6667, 0.5567], ["C", 0.0, 0.1667, 0.5567], ["Si", 0.1667, 0.5, 0.5132], ["Si", 0.3333, 0.8333, 0.5132], ["Si", 0.1667, 1.0, 0.5132], ["Si", 0.3333, 0.3333, 0.5132], ["Si", 0.5, 0.6667, 0.5132], ["Si", 0.5, 0.1667, 0.5132], ["Si", 0.6667, 0.5, 0.5132], ["Si", 0.8333, 0.8333, 0.5132], ["Si", 0.6667, 1.0, 0.5132], ["Si", 0.8333, 0.3333, 0.5132], ["Si", 0.0, 0.6667, 0.5132], ["Si", 0.0, 0.1667, 0.5132], ["C", 0.1667, 0.6667, 0.4988], ["C", 0.3333, 0.0, 0.4988], ["C", 0.1667, 0.1667, 0.4988], ["C", 0.3333, 0.5, 0.4988], ["C", 0.5, 0.8333, 0.4988], ["C", 0.5, 0.3333, 0.4988], ["C", 0.6667, 0.6667, 0.4988], ["C", 0.8333, 0.0, 0.4988], ["C", 0.6667, 0.1667, 0.4988], ["C", 0.8333, 0.5, 0.4988], ["C", 0.0, 0.8333, 0.4988], ["C", 0.0, 0.3333, 0.4988], ["Si", 0.1667, 0.6667, 0.4555], ["Si", 0.3333, 0.0, 0.4555], ["Si", 0.1667, 0.1667, 0.4555], ["Si", 0.3333, 0.5, 0.4555], ["Si", 0.5, 0.8333, 0.4555], ["Si", 0.5, 0.3333, 0.4555], ["Si", 0.6667, 0.6667, 0.4555], ["Si", 0.8333, 0.0, 0.4555], ["Si", 0.6667, 0.1667, 0.4555], ["Si", 0.8333, 0.5, 0.4555], ["Si", 0.0, 0.8333, 0.4555], ["Si", 0.0, 0.3333, 0.4555], ["C", 1.0, 0.5, 0.4412], ["C", 0.1667, 0.8333, 0.4412], ["C", 0.0, 0.0, 0.4412], ["C", 0.1667, 0.3333, 0.4412], ["C", 0.3333, 0.6667, 0.4412], ["C", 0.3333, 0.1667, 0.4412], ["C", 0.5, 0.5, 0.4412], ["C", 0.6667, 0.8333, 0.4412], ["C", 0.5, 1.0, 0.4412], ["C", 0.6667, 0.3333, 0.4412], ["C", 0.8333, 0.6667, 0.4412], ["C", 0.8333, 0.1667, 0.4412], ["Si", 1.0, 0.5, 0.3977], ["Si", 0.1667, 0.8333, 0.3977], ["Si", 0.0, 0.0, 0.3977], ["Si", 0.1667, 0.3333, 0.3977], ["Si", 0.3333, 0.6667, 0.3977], ["Si", 0.3333, 0.1667, 0.3977], ["Si", 0.5, 0.5, 0.3977], ["Si", 0.6667, 0.8333, 0.3977], ["Si", 0.5, 1.0, 0.3977], ["Si", 0.6667, 0.3333, 0.3977], ["Si", 0.8333, 0.6667, 0.3977], ["Si", 0.8333, 0.1667, 0.3977], ["C", 0.1667, 0.6667, 0.3832], ["C", 0.3333, 0.0, 0.3832], ["C", 0.1667, 0.1667, 0.3832], ["C", 0.3333, 0.5, 0.3832], ["C", 0.5, 0.8333, 0.3832], ["C", 0.5, 0.3333, 0.3832], ["C", 0.6667, 0.6667, 0.3832], ["C", 0.8333, 0.0, 0.3832], ["C", 0.6667, 0.1667, 0.3832], ["C", 0.8333, 0.5, 0.3832], ["C", 0.0, 0.8333, 0.3832], ["C", 0.0, 0.3333, 0.3832], ["H", 0.1667, 0.6667, 0.3587], ["H", 0.3333, 0.0, 0.3587], ["H", 0.1667, 0.1667, 0.3587], ["H", 0.3333, 0.5, 0.3587], ["H", 0.5, 0.8333, 0.3587], ["H", 0.5, 0.3333, 0.3587], ["H", 0.6667, 0.6667, 0.3587], ["H", 0.8333, 0.0, 0.3587], ["H", 0.6667, 0.1667, 0.3587], ["H", 0.8333, 0.5, 0.3587], ["H", 0.0, 0.8333, 0.3587], ["H", 0.0, 0.3333, 0.3587], ["Si", 0.0017, 0.5089, 0.9992], ["Si", 0.1711, 0.8355, 0.0008], ["Si", 0.9992, 0.0028, 0.0004], ["Si", 0.1669, 0.3358, 0.9992], ["Si", 0.3396, 0.6711, 0.9993], ["Si", 0.3331, 0.1621, 0.9998], ["Si", 0.4976, 0.4979, 0.9993], ["Si", 0.6661, 0.8354, 0.0018], ["Si", 0.5008, 0.0047, 0.9997], ["Si", 0.6701, 0.3374, 0.0], ["Si", 0.832, 0.6706, 0.0014], ["Si", 0.8281, 0.1641, 0.9987], ["C", 0.1705, 0.6687, 0.0142], ["C", 0.3344, 0.0003, 0.0151], ["C", 0.1683, 0.1685, 0.0139], ["C", 0.3333, 0.5013, 0.0142], ["C", 0.5013, 0.8387, 0.0148], ["C", 0.4998, 0.332, 0.0136], ["C", 0.663, 0.6662, 0.0147], ["C", 0.8332, 0.0021, 0.0151], ["C", 0.6668, 0.1693, 0.0141], ["C", 0.8342, 0.5034, 0.0149], ["C", 0.0028, 0.8364, 0.0141], ["C", 0.9973, 0.3352, 0.0118], ["Si", 0.1675, 0.6667, 0.0576], ["Si", 0.3336, 0.0001, 0.0581], ["Si", 0.1672, 0.1672, 0.0575], ["Si", 0.3333, 0.5003, 0.0575], ["Si", 0.4999, 0.8344, 0.0579], ["Si", 0.4999, 0.3331, 0.0574], ["Si", 0.6654, 0.6661, 0.0579], ["Si", 0.8333, 0.0007, 0.058], ["Si", 0.6667, 0.1669, 0.0576], ["Si", 0.8334, 0.5003, 0.0579], ["Si", 0.0007, 0.834, 0.0577], ["Si", 0.9993, 0.3336, 0.0568], ["C", 0.1667, 0.5, 0.0721], ["C", 0.3333, 0.8333, 0.0721], ["C", 0.1667, 1.0, 0.0721], ["C", 0.3333, 0.3333, 0.0721], ["C", 0.5, 0.6667, 0.0721], ["C", 0.5, 0.1667, 0.0721], ["C", 0.6667, 0.5, 0.0721], ["C", 0.8333, 0.8333, 0.0721], ["C", 0.6667, 1.0, 0.0721], ["C", 0.8333, 0.3333, 0.0721], ["C", 0.0, 0.6667, 0.0721], ["C", 0.0, 0.1667, 0.0721], ["Si", 0.1667, 0.5, 0.1155], ["Si", 0.3333, 0.8333, 0.1155], ["Si", 0.1667, 1.0, 0.1155], ["Si", 0.3333, 0.3333, 0.1155], ["Si", 0.5, 0.6667, 0.1155], ["Si", 0.5, 0.1667, 0.1155], ["Si", 0.6667, 0.5, 0.1155], ["Si", 0.8333, 0.8333, 0.1155], ["Si", 0.6667, 1.0, 0.1155], ["Si", 0.8333, 0.3333, 0.1155], ["Si", 0.0, 0.6667, 0.1155], ["Si", 0.0, 0.1667, 0.1155], ["C", 0.1667, 0.6667, 0.13], ["C", 0.3333, 0.0, 0.13], ["C", 0.1667, 0.1667, 0.13], ["C", 0.3333, 0.5, 0.13], ["C", 0.5, 0.8333, 0.13], ["C", 0.5, 0.3333, 0.13], ["C", 0.6667, 0.6667, 0.13], ["C", 0.8333, 0.0, 0.13], ["C", 0.6667, 0.1667, 0.13], ["C", 0.8333, 0.5, 0.13], ["C", 0.0, 0.8333, 0.13], ["C", 0.0, 0.3333, 0.13], ["Si", 0.1667, 0.6667, 0.1733], ["Si", 0.3333, 0.0, 0.1733], ["Si", 0.1667, 0.1667, 0.1733], ["Si", 0.3333, 0.5, 0.1733], ["Si", 0.5, 0.8333, 0.1733], ["Si", 0.5, 0.3333, 0.1733], ["Si", 0.6667, 0.6667, 0.1733], ["Si", 0.8333, 0.0, 0.1733], ["Si", 0.6667, 0.1667, 0.1733], ["Si", 0.8333, 0.5, 0.1733], ["Si", 0.0, 0.8333, 0.1733], ["Si", 0.0, 0.3333, 0.1733], ["C", 1.0, 0.5, 0.1876], ["C", 0.1667, 0.8333, 0.1876], ["C", 0.0, 0.0, 0.1876], ["C", 0.1667, 0.3333, 0.1876], ["C", 0.3333, 0.6667, 0.1876], ["C", 0.3333, 0.1667, 0.1876], ["C", 0.5, 0.5, 0.1876], ["C", 0.6667, 0.8333, 0.1876], ["C", 0.5, 1.0, 0.1876], ["C", 0.6667, 0.3333, 0.1876], ["C", 0.8333, 0.6667, 0.1876], ["C", 0.8333, 0.1667, 0.1876], ["Si", 1.0, 0.5, 0.2311], ["Si", 0.1667, 0.8333, 0.2311], ["Si", 0.0, 0.0, 0.2311], ["Si", 0.1667, 0.3333, 0.2311], ["Si", 0.3333, 0.6667, 0.2311], ["Si", 0.3333, 0.1667, 0.2311], ["Si", 0.5, 0.5, 0.2311], ["Si", 0.6667, 0.8333, 0.2311], ["Si", 0.5, 1.0, 0.2311], ["Si", 0.6667, 0.3333, 0.2311], ["Si", 0.8333, 0.6667, 0.2311], ["Si", 0.8333, 0.1667, 0.2311], ["C", 0.1667, 0.6667, 0.2456], ["C", 0.3333, 0.0, 0.2456], ["C", 0.1667, 0.1667, 0.2456], ["C", 0.3333, 0.5, 0.2456], ["C", 0.5, 0.8333, 0.2456], ["C", 0.5, 0.3333, 0.2456], ["C", 0.6667, 0.6667, 0.2456], ["C", 0.8333, 0.0, 0.2456], ["C", 0.6667, 0.1667, 0.2456], ["C", 0.8333, 0.5, 0.2456], ["C", 0.0, 0.8333, 0.2456], ["C", 0.0, 0.3333, 0.2456], ["H", 0.1667, 0.6667, 0.2701], ["H", 0.3333, 0.0, 0.2701], ["H", 0.1667, 0.1667, 0.2701], ["H", 0.3333, 0.5, 0.2701], ["H", 0.5, 0.8333, 0.2701], ["H", 0.5, 0.3333, 0.2701], ["H", 0.6667, 0.6667, 0.2701], ["H", 0.8333, 0.0, 0.2701], ["H", 0.6667, 0.1667, 0.2701], ["H", 0.8333, 0.5, 0.2701], ["H", 0.0, 0.8333, 0.2701], ["H", 0.0, 0.3333, 0.2701], ["O", 0.0244, 0.0043, 0.7747], ["O", 0.5762, 0.4725, 0.8462], ["Hf", 0.4446, 0.318, 0.8144], ["Hf", 0.4363, 0.8124, 0.8901], ["Be", 0.8061, 0.5089, 0.6804], ["O", 0.6712, 0.5391, 0.9059], ["O", 0.5437, 0.9652, 0.7652], ["Hf", 0.622, 0.6807, 0.8429], ["Hf", 0.7543, 0.1383, 0.7582], ["O", 0.212, 0.5656, 0.7264], ["O", 0.8187, 0.6524, 0.6638], ["O", 0.3296, 0.1425, 0.9615], ["Be", 0.6912, 0.233, 0.8184], ["Be", 0.0983, 0.6946, 0.9447], ["O", 0.2355, 0.3134, 0.7271], ["Hf", 0.4528, 0.9539, 0.8057], ["O", 0.6652, 0.0673, 0.8183], ["Hf", 0.3804, 0.074, 0.8716], ["O", 0.7937, 0.664, 0.7658], ["Be", 0.7807, 0.0043, 0.8891], ["O", 0.4855, 0.4834, 0.9617], ["O", 0.9097, 0.17, 0.7909], ["O", 0.0169, 0.683, 0.9145], ["O", 0.6849, 0.2599, 0.7818], ["O", 0.6361, 0.0112, 0.9021], ["Hf", 0.817, 0.5349, 0.9335], ["O", 0.3055, 0.6385, 0.6682], ["O", 0.1223, 0.8244, 0.7831], ["O", 0.3847, 0.4202, 0.9014], ["O", 0.9551, 0.1694, 0.7334], ["O", 0.5201, 0.7006, 0.9132], ["Hf", 0.1125, 0.1965, 0.8678], ["O", 0.5198, 0.6201, 0.7277], ["O", 0.0051, 0.5457, 0.9621], ["O", 0.8324, 0.1709, 0.6658], ["O", 0.0208, 0.0391, 0.8354], ["Be", 0.5298, 0.5553, 0.9094], ["O", 0.8617, 0.9902, 0.9166], ["O", 0.5001, 0.1369, 0.7201], ["Be", 0.5157, 0.7271, 0.9478], ["O", 0.3356, 0.8574, 0.7171], ["O", 0.1473, 0.0122, 0.7185], ["O", 0.2959, 0.1897, 0.8508], ["O", 0.3202, 0.1682, 0.6658], ["O", 0.6599, 0.0165, 0.7178], ["O", 0.7397, 0.5246, 0.712], ["Hf", 0.6807, 0.1785, 0.692], ["O", 0.4918, 0.5155, 0.6689], ["Hf", 0.0668, 0.1384, 0.7007], ["Hf", 0.316, 0.308, 0.9379], ["O", 0.4502, 0.5434, 0.8074], ["O", 0.1806, 0.3809, 0.849], ["Hf", 0.3241, 0.0292, 0.6962], ["O", 0.3676, 0.6861, 0.9624], ["O", 0.0835, 0.5993, 0.828], ["O", 0.6663, 0.817, 0.666], ["O", 0.2311, 0.6604, 0.8769], ["O", 0.5623, 0.424, 0.7745], ["O", 0.0421, 0.6844, 0.7309], ["O", 0.1917, 0.8406, 0.9625], ["Be", 0.3338, 0.974, 0.9456], ["O", 0.7992, 0.1333, 0.9609], ["O", 0.3723, 0.0852, 0.7998], ["Hf", 0.3274, 0.4922, 0.7012], ["O", 0.6931, 0.353, 0.665], ["O", 0.665, 0.8403, 0.9638], ["Hf", 0.7005, 0.4028, 0.869], ["Hf", 0.592, 0.6297, 0.7719], ["Hf", 0.1635, 0.68, 0.6961], ["Be", 0.9314, 0.4848, 0.8167], ["Hf", 0.7506, 0.4456, 0.7547], ["O", 0.6872, 0.3438, 0.9619], ["O", 0.8475, 0.8529, 0.7189], ["Hf", 0.1402, 0.6401, 0.7699], ["O", 0.17, 0.906, 0.8512], ["O", 0.2465, 0.2345, 0.7946], ["Be", 0.0102, 0.0399, 0.9289], ["O", 0.8964, 0.1424, 0.8666], ["O", 0.9296, 0.5103, 0.7811], ["O", 0.9769, 0.0055, 0.9635], ["O", 0.8165, 0.3635, 0.8358], ["O", 0.1509, 0.1408, 0.9109], ["O", 0.7959, 0.3078, 0.7283], ["O", 0.169, 0.3289, 0.6696], ["Hf", 0.1073, 0.2633, 0.7696], ["O", 0.6974, 0.7996, 0.8045], ["O", 0.8256, 0.6721, 0.9645], ["Hf", 0.8236, 0.0208, 0.8278], ["Hf", 0.1579, 0.0061, 0.8084], ["O", 0.862, 0.6103, 0.8588], ["Hf", 0.2613, 0.5708, 0.831], ["Hf", 0.6968, 0.693, 0.6958], ["O", 0.9944, 0.0118, 0.6646], ["Hf", 0.0707, 0.7069, 0.8681], ["O", 0.7319, 0.8728, 0.8633], ["O", 0.4551, 0.6991, 0.8528], ["O", 0.1613, 0.4619, 0.7855], ["Hf", 0.9854, 0.8387, 0.7479], ["O", 0.526, 0.22, 0.9014], ["O", 0.4926, 0.0215, 0.9615], ["Be", 0.4965, 0.9607, 0.7308], ["O", 0.4965, 0.0315, 0.6654], ["O", 0.1743, 0.334, 0.9618], ["O", 0.3386, 0.9343, 0.9097], ["O", 0.8012, 0.3623, 0.9068], ["Be", 0.8075, 0.983, 0.9497], ["O", 0.5535, 0.2266, 0.8402], ["O", 0.3275, 0.7417, 0.7964], ["Hf", 0.6581, 0.173, 0.9287], ["O", 0.1833, 0.8443, 0.6663], ["O", 0.4354, 0.9363, 0.8533], ["O", 0.9843, 0.5301, 0.6684]]}, "structure_after_r2scan": {"lattice_angstrom": [[9.228, 5.328, 0.0], [-9.228, 5.328, 0.0], [0.0, 0.0, 43.582]], "sites_fractional": [["Si", 0.9983, 0.5041, 0.6298], ["Si", 0.1706, 0.8357, 0.6288], ["Si", 0.9965, 0.9992, 0.6282], ["Si", 0.1663, 0.3315, 0.6302], ["Si", 0.3314, 0.662, 0.6299], ["Si", 0.3282, 0.1653, 0.6295], ["Si", 0.5005, 0.5012, 0.63], ["Si", 0.6682, 0.8325, 0.6299], ["Si", 0.5001, 0.0055, 0.6287], ["Si", 0.671, 0.336, 0.6275], ["Si", 0.8331, 0.6667, 0.6262], ["Si", 0.8338, 0.1668, 0.6288], ["C", 0.1675, 0.6669, 0.6151], ["C", 0.333, 0.0021, 0.6141], ["C", 0.1644, 0.1668, 0.6143], ["C", 0.3331, 0.498, 0.6152], ["C", 0.4988, 0.8335, 0.6168], ["C", 0.4993, 0.3331, 0.6161], ["C", 0.6653, 0.666, 0.6139], ["C", 0.8311, 0.9993, 0.6141], ["C", 0.6677, 0.1678, 0.6137], ["C", 0.835, 0.5016, 0.6129], ["C", 0.0021, 0.8342, 0.6147], ["C", 0.0018, 0.3369, 0.6161], ["Si", 0.1667, 0.6664, 0.5714], ["Si", 0.3331, 0.0005, 0.571], ["Si", 0.1662, 0.1669, 0.5712], ["Si", 0.3332, 0.4993, 0.5715], ["Si", 0.4997, 0.8333, 0.572], ["Si", 0.4996, 0.3333, 0.5716], ["Si", 0.6659, 0.6663, 0.5709], ["Si", 0.8325, 0.9996, 0.5711], ["Si", 0.6668, 0.1666, 0.5709], ["Si", 0.834, 0.5, 0.5704], ["Si", 0.0008, 0.8337, 0.571], ["Si", 0.0007, 0.3343, 0.5718], ["C", 0.1667, 0.5, 0.5567], ["C", 0.3333, 0.8333, 0.5567], ["C", 0.1667, 1.0, 0.5567], ["C", 0.3333, 0.3333, 0.5567], ["C", 0.5, 0.6667, 0.5567], ["C", 0.5, 0.1667, 0.5567], ["C", 0.6667, 0.5, 0.5567], ["C", 0.8333, 0.8333, 0.5567], ["C", 0.6667, 1.0, 0.5567], ["C", 0.8333, 0.3333, 0.5567], ["C", 0.0, 0.6667, 0.5567], ["C", 0.0, 0.1667, 0.5567], ["Si", 0.1667, 0.5, 0.5132], ["Si", 0.3333, 0.8333, 0.5132], ["Si", 0.1667, 1.0, 0.5132], ["Si", 0.3333, 0.3333, 0.5132], ["Si", 0.5, 0.6667, 0.5132], ["Si", 0.5, 0.1667, 0.5132], ["Si", 0.6667, 0.5, 0.5132], ["Si", 0.8333, 0.8333, 0.5132], ["Si", 0.6667, 1.0, 0.5132], ["Si", 0.8333, 0.3333, 0.5132], ["Si", 0.0, 0.6667, 0.5132], ["Si", 0.0, 0.1667, 0.5132], ["C", 0.1667, 0.6667, 0.4988], ["C", 0.3333, 0.0, 0.4988], ["C", 0.1667, 0.1667, 0.4988], ["C", 0.3333, 0.5, 0.4988], ["C", 0.5, 0.8333, 0.4988], ["C", 0.5, 0.3333, 0.4988], ["C", 0.6667, 0.6667, 0.4988], ["C", 0.8333, 0.0, 0.4988], ["C", 0.6667, 0.1667, 0.4988], ["C", 0.8333, 0.5, 0.4988], ["C", 0.0, 0.8333, 0.4988], ["C", 0.0, 0.3333, 0.4988], ["Si", 0.1667, 0.6667, 0.4555], ["Si", 0.3333, 0.0, 0.4555], ["Si", 0.1667, 0.1667, 0.4555], ["Si", 0.3333, 0.5, 0.4555], ["Si", 0.5, 0.8333, 0.4555], ["Si", 0.5, 0.3333, 0.4555], ["Si", 0.6667, 0.6667, 0.4555], ["Si", 0.8333, 0.0, 0.4555], ["Si", 0.6667, 0.1667, 0.4555], ["Si", 0.8333, 0.5, 0.4555], ["Si", 0.0, 0.8333, 0.4555], ["Si", 0.0, 0.3333, 0.4555], ["C", 1.0, 0.5, 0.4412], ["C", 0.1667, 0.8333, 0.4412], ["C", 0.0, 0.0, 0.4412], ["C", 0.1667, 0.3333, 0.4412], ["C", 0.3333, 0.6667, 0.4412], ["C", 0.3333, 0.1667, 0.4412], ["C", 0.5, 0.5, 0.4412], ["C", 0.6667, 0.8333, 0.4412], ["C", 0.5, 1.0, 0.4412], ["C", 0.6667, 0.3333, 0.4412], ["C", 0.8333, 0.6667, 0.4412], ["C", 0.8333, 0.1667, 0.4412], ["Si", 1.0, 0.5, 0.3977], ["Si", 0.1667, 0.8333, 0.3977], ["Si", 0.0, 0.0, 0.3977], ["Si", 0.1667, 0.3333, 0.3977], ["Si", 0.3333, 0.6667, 0.3977], ["Si", 0.3333, 0.1667, 0.3977], ["Si", 0.5, 0.5, 0.3977], ["Si", 0.6667, 0.8333, 0.3977], ["Si", 0.5, 1.0, 0.3977], ["Si", 0.6667, 0.3333, 0.3977], ["Si", 0.8333, 0.6667, 0.3977], ["Si", 0.8333, 0.1667, 0.3977], ["C", 0.1667, 0.6667, 0.3832], ["C", 0.3333, 0.0, 0.3832], ["C", 0.1667, 0.1667, 0.3832], ["C", 0.3333, 0.5, 0.3832], ["C", 0.5, 0.8333, 0.3832], ["C", 0.5, 0.3333, 0.3832], ["C", 0.6667, 0.6667, 0.3832], ["C", 0.8333, 0.0, 0.3832], ["C", 0.6667, 0.1667, 0.3832], ["C", 0.8333, 0.5, 0.3832], ["C", 0.0, 0.8333, 0.3832], ["C", 0.0, 0.3333, 0.3832], ["H", 0.1667, 0.6667, 0.3587], ["H", 0.3333, 0.0, 0.3587], ["H", 0.1667, 0.1667, 0.3587], ["H", 0.3333, 0.5, 0.3587], ["H", 0.5, 0.8333, 0.3587], ["H", 0.5, 0.3333, 0.3587], ["H", 0.6667, 0.6667, 0.3587], ["H", 0.8333, 0.0, 0.3587], ["H", 0.6667, 0.1667, 0.3587], ["H", 0.8333, 0.5, 0.3587], ["H", 0.0, 0.8333, 0.3587], ["H", 0.0, 0.3333, 0.3587], ["Si", 0.9997, 0.5034, 0.9994], ["Si", 0.172, 0.8314, 0.9994], ["Si", 0.9991, 0.9997, 0.0006], ["Si", 0.1648, 0.3337, 0.9998], ["Si", 0.3383, 0.6675, 0.9992], ["Si", 0.3344, 0.1655, 0.0005], ["Si", 0.4969, 0.4979, 0.0001], ["Si", 0.6649, 0.8308, 0.0017], ["Si", 0.5, 0.0005, 0.9996], ["Si", 0.67, 0.3344, 0.9992], ["Si", 0.8308, 0.6654, 0.0001], ["Si", 0.8281, 0.1588, 0.9984], ["C", 0.1693, 0.6653, 0.014], ["C", 0.3335, 0.9988, 0.0141], ["C", 0.1668, 0.1666, 0.0143], ["C", 0.3318, 0.499, 0.0147], ["C", 0.5005, 0.8355, 0.0148], ["C", 0.5022, 0.3332, 0.0137], ["C", 0.6645, 0.664, 0.0148], ["C", 0.8325, 0.9982, 0.0151], ["C", 0.6664, 0.1663, 0.0134], ["C", 0.8332, 0.5001, 0.0146], ["C", 0.0028, 0.8324, 0.0129], ["C", 0.9953, 0.3313, 0.0122], ["Si", 0.1673, 0.6662, 0.0574], ["Si", 0.3331, 0.9994, 0.0577], ["Si", 0.1667, 0.1668, 0.0576], ["Si", 0.3329, 0.4999, 0.0577], ["Si", 0.4998, 0.8339, 0.0578], ["Si", 0.5008, 0.3337, 0.0574], ["Si", 0.6659, 0.6657, 0.0579], ["Si", 0.8329, 1.0, 0.058], ["Si", 0.6667, 0.1665, 0.0573], ["Si", 0.833, 0.4997, 0.0576], ["Si", 0.0008, 0.833, 0.0572], ["Si", 0.9986, 0.3328, 0.0569], ["C", 0.1667, 0.5, 0.0721], ["C", 0.3333, 0.8333, 0.0721], ["C", 0.1667, 1.0, 0.0721], ["C", 0.3333, 0.3333, 0.0721], ["C", 0.5, 0.6667, 0.0721], ["C", 0.5, 0.1667, 0.0721], ["C", 0.6667, 0.5, 0.0721], ["C", 0.8333, 0.8333, 0.0721], ["C", 0.6667, 1.0, 0.0721], ["C", 0.8333, 0.3333, 0.0721], ["C", 0.0, 0.6667, 0.0721], ["C", 0.0, 0.1667, 0.0721], ["Si", 0.1667, 0.5, 0.1155], ["Si", 0.3333, 0.8333, 0.1155], ["Si", 0.1667, 1.0, 0.1155], ["Si", 0.3333, 0.3333, 0.1155], ["Si", 0.5, 0.6667, 0.1155], ["Si", 0.5, 0.1667, 0.1155], ["Si", 0.6667, 0.5, 0.1155], ["Si", 0.8333, 0.8333, 0.1155], ["Si", 0.6667, 1.0, 0.1155], ["Si", 0.8333, 0.3333, 0.1155], ["Si", 0.0, 0.6667, 0.1155], ["Si", 0.0, 0.1667, 0.1155], ["C", 0.1667, 0.6667, 0.13], ["C", 0.3333, 0.0, 0.13], ["C", 0.1667, 0.1667, 0.13], ["C", 0.3333, 0.5, 0.13], ["C", 0.5, 0.8333, 0.13], ["C", 0.5, 0.3333, 0.13], ["C", 0.6667, 0.6667, 0.13], ["C", 0.8333, 0.0, 0.13], ["C", 0.6667, 0.1667, 0.13], ["C", 0.8333, 0.5, 0.13], ["C", 0.0, 0.8333, 0.13], ["C", 0.0, 0.3333, 0.13], ["Si", 0.1667, 0.6667, 0.1733], ["Si", 0.3333, 0.0, 0.1733], ["Si", 0.1667, 0.1667, 0.1733], ["Si", 0.3333, 0.5, 0.1733], ["Si", 0.5, 0.8333, 0.1733], ["Si", 0.5, 0.3333, 0.1733], ["Si", 0.6667, 0.6667, 0.1733], ["Si", 0.8333, 0.0, 0.1733], ["Si", 0.6667, 0.1667, 0.1733], ["Si", 0.8333, 0.5, 0.1733], ["Si", 0.0, 0.8333, 0.1733], ["Si", 0.0, 0.3333, 0.1733], ["C", 1.0, 0.5, 0.1876], ["C", 0.1667, 0.8333, 0.1876], ["C", 0.0, 0.0, 0.1876], ["C", 0.1667, 0.3333, 0.1876], ["C", 0.3333, 0.6667, 0.1876], ["C", 0.3333, 0.1667, 0.1876], ["C", 0.5, 0.5, 0.1876], ["C", 0.6667, 0.8333, 0.1876], ["C", 0.5, 1.0, 0.1876], ["C", 0.6667, 0.3333, 0.1876], ["C", 0.8333, 0.6667, 0.1876], ["C", 0.8333, 0.1667, 0.1876], ["Si", 1.0, 0.5, 0.2311], ["Si", 0.1667, 0.8333, 0.2311], ["Si", 0.0, 0.0, 0.2311], ["Si", 0.1667, 0.3333, 0.2311], ["Si", 0.3333, 0.6667, 0.2311], ["Si", 0.3333, 0.1667, 0.2311], ["Si", 0.5, 0.5, 0.2311], ["Si", 0.6667, 0.8333, 0.2311], ["Si", 0.5, 1.0, 0.2311], ["Si", 0.6667, 0.3333, 0.2311], ["Si", 0.8333, 0.6667, 0.2311], ["Si", 0.8333, 0.1667, 0.2311], ["C", 0.1667, 0.6667, 0.2456], ["C", 0.3333, 0.0, 0.2456], ["C", 0.1667, 0.1667, 0.2456], ["C", 0.3333, 0.5, 0.2456], ["C", 0.5, 0.8333, 0.2456], ["C", 0.5, 0.3333, 0.2456], ["C", 0.6667, 0.6667, 0.2456], ["C", 0.8333, 0.0, 0.2456], ["C", 0.6667, 0.1667, 0.2456], ["C", 0.8333, 0.5, 0.2456], ["C", 0.0, 0.8333, 0.2456], ["C", 0.0, 0.3333, 0.2456], ["H", 0.1667, 0.6667, 0.2701], ["H", 0.3333, 0.0, 0.2701], ["H", 0.1667, 0.1667, 0.2701], ["H", 0.3333, 0.5, 0.2701], ["H", 0.5, 0.8333, 0.2701], ["H", 0.5, 0.3333, 0.2701], ["H", 0.6667, 0.6667, 0.2701], ["H", 0.8333, 0.0, 0.2701], ["H", 0.6667, 0.1667, 0.2701], ["H", 0.8333, 0.5, 0.2701], ["H", 0.0, 0.8333, 0.2701], ["H", 0.0, 0.3333, 0.2701], ["O", 0.0537, 0.9945, 0.7752], ["O", 0.5967, 0.4396, 0.8355], ["Hf", 0.4884, 0.273, 0.8043], ["Hf", 0.4781, 0.7859, 0.8863], ["Be", 0.8191, 0.5087, 0.6796], ["O", 0.6666, 0.5142, 0.9002], ["O", 0.5722, 0.9089, 0.7633], ["Hf", 0.6492, 0.6552, 0.8384], ["Hf", 0.775, 0.112, 0.758], ["O", 0.2193, 0.5558, 0.7254], ["O", 0.8258, 0.6508, 0.6639], ["O", 0.3406, 0.1692, 0.9631], ["Be", 0.7029, 0.2045, 0.8181], ["Be", 0.0974, 0.6727, 0.9441], ["O", 0.2502, 0.3021, 0.7262], ["Hf", 0.4758, 0.9226, 0.8025], ["O", 0.6947, 0.0529, 0.8108], ["Hf", 0.4009, 0.0348, 0.8696], ["O", 0.8222, 0.6355, 0.7708], ["Be", 0.7948, 0.9906, 0.8886], ["O", 0.4813, 0.4995, 0.9621], ["O", 0.9382, 0.1572, 0.7902], ["O", 0.0245, 0.6574, 0.9126], ["O", 0.662, 0.241, 0.7833], ["O", 0.6529, 0.0022, 0.9013], ["Hf", 0.8156, 0.5219, 0.9309], ["O", 0.3117, 0.6342, 0.668], ["O", 0.1184, 0.7929, 0.7846], ["O", 0.3737, 0.3847, 0.898], ["O", 0.9672, 0.1392, 0.7328], ["O", 0.5229, 0.6665, 0.9149], ["Hf", 0.1488, 0.1835, 0.8669], ["O", 0.5205, 0.6054, 0.7257], ["O", 0.9999, 0.5307, 0.962], ["O", 0.8319, 0.1707, 0.6657], ["O", 0.04, 0.0136, 0.8363], ["Be", 0.5213, 0.5257, 0.9024], ["O", 0.8566, 0.9543, 0.9166], ["O", 0.514, 0.1746, 0.7175], ["Be", 0.5075, 0.674, 0.9501], ["O", 0.3576, 0.8558, 0.717], ["O", 0.1449, 0.9877, 0.7177], ["O", 0.3102, 0.1444, 0.8492], ["O", 0.307, 0.1532, 0.667], ["O", 0.6641, 0.0109, 0.7161], ["O", 0.7569, 0.5187, 0.7121], ["Hf", 0.6868, 0.1828, 0.6935], ["O", 0.5, 0.5116, 0.6684], ["Hf", 0.089, 0.1325, 0.6991], ["Hf", 0.3046, 0.3028, 0.9383], ["O", 0.4993, 0.5906, 0.8028], ["O", 0.195, 0.3495, 0.8422], ["Hf", 0.3414, 0.029, 0.6979], ["O", 0.3663, 0.6817, 0.9622], ["O", 0.0962, 0.5624, 0.8258], ["O", 0.674, 0.8142, 0.6668], ["O", 0.2609, 0.6397, 0.8717], ["O", 0.5714, 0.4234, 0.7691], ["O", 0.0558, 0.673, 0.7317], ["O", 0.1974, 0.8224, 0.9608], ["Be", 0.3513, 0.8949, 0.9429], ["O", 0.8, 0.1214, 0.9607], ["O", 0.3841, 0.0405, 0.7962], ["Hf", 0.3331, 0.4835, 0.7012], ["O", 0.7017, 0.353, 0.6647], ["O", 0.6613, 0.823, 0.964], ["Hf", 0.7078, 0.3768, 0.8663], ["Hf", 0.6372, 0.6465, 0.7673], ["Hf", 0.1734, 0.6759, 0.6959], ["Be", 0.9458, 0.4456, 0.8152], ["Hf", 0.7582, 0.4287, 0.754], ["O", 0.6877, 0.3369, 0.9609], ["O", 0.8019, 0.7972, 0.7315], ["Hf", 0.1443, 0.6093, 0.7706], ["O", 0.1892, 0.8687, 0.8509], ["O", 0.2843, 0.2159, 0.793], ["Be", 0.0074, 0.0223, 0.9291], ["O", 0.9229, 0.1202, 0.8674], ["O", 0.9367, 0.4642, 0.7797], ["O", 0.9758, 0.9977, 0.9638], ["O", 0.8291, 0.3323, 0.8352], ["O", 0.1463, 0.1306, 0.9126], ["O", 0.8089, 0.2856, 0.731], ["O", 0.1744, 0.3251, 0.6688], ["Hf", 0.1354, 0.2402, 0.7696], ["O", 0.7554, 0.8032, 0.8042], ["O", 0.8227, 0.6559, 0.9628], ["Hf", 0.8488, 0.0061, 0.8277], ["Hf", 0.1766, 0.9815, 0.8098], ["O", 0.8743, 0.5816, 0.8575], ["Hf", 0.2903, 0.5487, 0.829], ["Hf", 0.6941, 0.6785, 0.6949], ["O", 0.9888, 0.9994, 0.6652], ["Hf", 0.0878, 0.6699, 0.8665], ["O", 0.714, 0.8555, 0.8615], ["O", 0.4705, 0.6215, 0.8578], ["O", 0.1883, 0.4407, 0.7828], ["Hf", 0.9953, 0.8188, 0.7503], ["O", 0.5265, 0.1868, 0.8999], ["O", 0.4933, 0.0061, 0.9609], ["Be", 0.5141, 0.905, 0.7298], ["O", 0.5017, 0.0343, 0.6659], ["O", 0.1677, 0.3343, 0.9623], ["O", 0.3611, 0.8837, 0.9073], ["O", 0.8027, 0.3467, 0.9062], ["Be", 0.8031, 0.9585, 0.9494], ["O", 0.568, 0.1842, 0.8398], ["O", 0.332, 0.7186, 0.7955], ["Hf", 0.662, 0.157, 0.9287], ["O", 0.1923, 0.8395, 0.6667], ["O", 0.4659, 0.9025, 0.8487], ["O", 0.9903, 0.5286, 0.6682]]}, "definitions": "The barrier for holes is the channel's valence edge less the insulator's, and that for electrons is the insulator's conduction edge less the channel's. By our own rule, the glass's valence edge passes over one filled level for every 20 anions, which in oxides usually puts it 0.2 to 0.7 eV under the highest, and with nitrogen can put it further. Its conduction edge passes over up to as many empty levels that are spread over fewer than ten atoms.", "run_times": ["r²SCAN and HSE06 on the channel's crystal (8 atoms): 8 s on 16 vCPUs (Intel Xeon).", "melt, quench and vibrations of the glass with PET-MAD, 6 runs (108 atoms): 2,581 to 4,138 s each on 4 vCPUs (AMD EPYC).", "r²SCAN relaxation of the glass in the DFT code, 6 runs (108 atoms): 266 to 972 s each on 16 vCPUs (Intel Xeon).", "levels of the glass in the DFT code, once with HSE06 and twice with dielectric-dependent PBE0, 6 runs (108 atoms): 531 to 911 s each on 16 vCPUs (Intel Xeon).", "melt and quench of the insulator on the channel with PET-MAD, 10 runs (280 atoms): 1,259 to 2,090 s each on 16 vCPUs (AMD EPYC).", "r²SCAN relaxation of the stack in the DFT code, 10 runs (376 atoms): 280 to 562 s each on 16 vCPUs (Intel Xeon)."]}